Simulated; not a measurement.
{"material": "amorphous MgSiO₃ on GaAs", "family": "amorphous insulators on silicon, germanium and other cubic channels", "design": {"channel": "GaAs", "host": "Si", "guest": "Mg", "share": 0.5, "nitrogen": 0}, "what": "one cell of amorphous MgSiO₃", "formula": "Mg24O72Si24", "method": "Quenched from the melt with the learned potential PET-MAD, which also gave the vibrations, and relaxed with its cell in r²SCAN (our DFT code). The gap with vibrations is from one snapshot, so its difference from the gap at rest is noisy. A gap is at Γ. It passes over one filled level for every 20 anions, and up to as many empty ones that are spread over fewer than ten atoms. The optical permittivity is from r²SCAN in VASP.", "check_against_measurements": {"summary": "This method failed its check, against internal photoemission from one group on 12 channels and photoemission from seven groups on silicon. Between channels, a change in the insulator's conduction edge over the channel's valence edge was 0.68 eV off (root mean square), where 0.5 was allowed and predicting no change gives 0.70. A change of insulator was 0.69 eV off for electrons, against 0.64, and 0.87 for holes, against 0.92. Without silica, both were about twice as far off as predicting no change. Against internal photoemission, the conduction edges of insulators other than silica lay 0.5 eV too low on silicon, on average, and 0.5 eV too high on germanium. Barriers for holes were 0.7 eV too high on average, and Al₂O₃'s and HfO₂'s on silicon 0.9 to 2.3 eV too high. Nine of the alloy channels weren't compared, SiGe among them. The channel's gap, which the barrier for electrons subtracts, is unchecked, as are the density, the permittivity and the bonds.", "properties": {}}, "caveats": ["By our own rule, a cell is partly crystallised if its cations' strongest Bragg peak is over half a perfect crystal's. Glassy ones have 0.15 to 0.4 of it, and some lie between.", "The hybrid's gaps of these glasses can miss those of real films by about 2 eV either way. Silica's is 9.9 eV against a measured 8.9 (Afanas'ev and Stesmans, 2000)."], "quench_ps": 13.8, "partly_crystallised": false, "density_g_cm3": 2.533, "optical_permittivity_zz": 2.368, "gap_ev": {"r2scan": 4.507, "hse06": 5.605, "dielectric_dependent_pbe0": 8.084, "dielectric_dependent_pbe0_with_vibrations": 7.8}, "cations": {"Mg": {"anions_around": 4.417, "median_bond_angstrom": 2.016}, "Si": {"anions_around": 4.0, "median_bond_angstrom": 1.624}}, "largest_force_left_ev_angstrom": 0.025, "structure_from_learned_potential": {"lattice_angstrom": [[11.669, 0.0, 0.0], [0.0, 11.669, 0.0], [0.0, 0.0, 11.669]], "sites_fractional": [["O", 0.662, 0.9662, 0.2573], ["Mg", 0.7127, 0.3254, 0.475], ["Si", 0.1084, 0.9429, 0.3466], ["Mg", 0.2466, 0.1193, 0.8783], ["Si", 0.4237, 0.9425, 0.9991], ["O", 0.0673, 0.5942, 0.9587], ["O", 0.1661, 0.5586, 0.6741], ["O", 0.8085, 0.9525, 0.8364], ["O", 0.205, 0.9955, 0.4344], ["Si", 0.9542, 0.0723, 0.1906], ["O", 0.0866, 0.3584, 0.2697], ["Si", 0.1061, 0.645, 0.0879], ["O", 0.6842, 0.3222, 0.3092], ["O", 0.5298, 0.1642, 0.3474], ["Si", 0.8182, 0.1154, 0.5231], ["Mg", 0.7088, 0.5232, 0.5954], ["O", 0.8768, 0.9596, 0.2139], ["Mg", 0.8982, 0.515, 0.4298], ["O", 0.4845, 0.3997, 0.3526], ["Si", 0.5049, 0.7394, 0.8341], ["O", 0.1259, 0.3279, 0.6582], ["O", 0.041, 0.5766, 0.1854], ["O", 0.582, 0.4214, 0.5498], ["O", 0.2166, 0.4323, 0.8452], ["O", 0.9034, 0.2, 0.2024], ["O", 0.6231, 0.6444, 0.3076], ["Si", 0.5514, 0.2884, 0.2925], ["O", 0.1357, 0.7684, 0.8164], ["Si", 0.6902, 0.711, 0.4017], ["O", 0.7142, 0.0747, 0.06], ["O", 0.4904, 0.8531, 0.9156], ["O", 0.5661, 0.7863, 0.7153], ["Si", 0.4599, 0.4386, 0.487], ["O", 0.5056, 0.9662, 0.5904], ["O", 0.8821, 0.4486, 0.2756], ["O", 0.439, 0.5269, 0.1262], ["O", 0.332, 0.1618, 0.7379], ["O", 0.1582, 0.9814, 0.8959], ["Mg", 0.9072, 0.7909, 0.4891], ["Si", 0.1251, 0.4386, 0.7424], ["O", 0.0748, 0.4896, 0.4681], ["O", 0.0237, 0.8625, 0.4113], ["Si", 0.7075, 0.3161, 0.9203], ["Mg", 0.2742, 0.7243, 0.7023], ["Mg", 0.7885, 0.3307, 0.1808], ["Si", 0.7839, 0.939, 0.3146], ["Mg", 0.2973, 0.7997, 0.202], ["Mg", 0.5382, 0.102, 0.496], ["Si", 0.9991, 0.44, 0.2022], ["O", 0.7787, 0.6336, 0.4789], ["O", 0.9899, 0.4502, 0.7736], ["O", 0.61, 0.7853, 0.4909], ["O", 0.6708, 0.4286, 0.84], ["Mg", 0.7557, 0.0977, 0.905], ["O", 0.2876, 0.504, 0.2873], ["O", 0.9685, 0.3909, 0.0744], ["Si", 0.1111, 0.5954, 0.5483], ["Mg", 0.0002, 0.2313, 0.0221], ["O", 0.4961, 0.2714, 0.1674], ["O", 0.7881, 0.8062, 0.3579], ["O", 0.9157, 0.2108, 0.4916], ["O", 0.1832, 0.2274, 0.4362], ["Mg", 0.146, 0.9418, 0.0653], ["Mg", 0.4621, 0.1952, 0.8529], ["O", 0.3631, 0.1286, 0.5086], ["Mg", 0.9587, 0.335, 0.6123], ["Mg", 0.7748, 0.8044, 0.9288], ["O", 0.698, 0.8462, 0.0615], ["O", 0.3727, 0.7304, 0.3301], ["O", 0.0452, 0.0656, 0.3005], ["O", 0.2459, 0.9023, 0.6954], ["Si", 0.7068, 0.5641, 0.8568], ["O", 0.5113, 0.979, 0.1067], ["Si", 0.8774, 0.9461, 0.7151], ["O", 0.2357, 0.4322, 0.0697], ["Mg", 0.0254, 0.2248, 0.3579], ["Mg", 0.934, 0.4722, 0.9316], ["O", 0.6052, 0.657, 0.8915], ["Si", 0.3536, 0.6894, 0.4585], ["Si", 0.2687, 0.1187, 0.4032], ["O", 0.388, 0.6786, 0.8066], ["O", 0.3898, 0.3219, 0.9439], ["Mg", 0.2713, 0.2546, 0.6028], ["O", 0.8127, 0.0135, 0.4275], ["Mg", 0.4504, 0.1121, 0.2028], ["Mg", 0.3491, 0.0209, 0.639], ["O", 0.242, 0.6488, 0.1182], ["Mg", 0.2061, 0.3965, 0.3873], ["O", 0.8504, 0.0657, 0.6488], ["Mg", 0.5081, 0.3884, 0.0541], ["O", 0.3136, 0.8883, 0.0618], ["O", 0.6277, 0.2118, 0.8701], ["O", 0.6789, 0.3597, 0.049], ["O", 0.0228, 0.0653, 0.0713], ["Si", 0.2546, 0.3543, 0.9543], ["O", 0.3062, 0.1131, 0.2733], ["O", 0.1668, 0.2455, 0.9578], ["Si", 0.3038, 0.5191, 0.1536], ["O", 0.3979, 0.7718, 0.5641], ["O", 0.7485, 0.6036, 0.7302], ["O", 0.0177, 0.9446, 0.727], ["O", 0.1606, 0.8875, 0.2305], ["Si", 0.6566, 0.9639, 0.1138], ["O", 0.6913, 0.1708, 0.5312], ["O", 0.8436, 0.8372, 0.6376], ["Mg", 0.4791, 0.5743, 0.2879], ["O", 0.83, 0.4186, 0.5485], ["O", 0.4378, 0.5775, 0.4692], ["Mg", 0.8852, 0.6865, 0.6988], ["O", 0.9194, 0.746, 0.8559], ["O", 0.2213, 0.6713, 0.5027], ["O", 0.8392, 0.263, 0.9163], ["Si", 0.139, 0.9099, 0.7811], ["O", 0.3954, 0.0633, 0.9384], ["Si", 0.5266, 0.8303, 0.5906], ["Si", 0.0414, 0.7247, 0.908], ["O", 0.3409, 0.3863, 0.5277], ["O", 0.0691, 0.7765, 0.0399], ["O", 0.8057, 0.5743, 0.9496], ["O", 0.996, 0.6674, 0.5723]]}, "structure_after_r2scan": {"lattice_angstrom": [[11.611, 0.216, -0.018], [0.216, 11.69, -0.153], [-0.018, -0.153, 11.644]], "sites_fractional": [["O", 0.6571, 0.961, 0.2607], ["Mg", 0.7193, 0.3235, 0.4759], ["Si", 0.1093, 0.9464, 0.3476], ["Mg", 0.2504, 0.1182, 0.876], ["Si", 0.4222, 0.9344, 0.9964], ["O", 0.0769, 0.5949, 0.9518], ["O", 0.1496, 0.5529, 0.6782], ["O", 0.8088, 0.9429, 0.8438], ["O", 0.2095, 0.9982, 0.4318], ["Si", 0.9485, 0.0779, 0.1976], ["O", 0.0855, 0.3588, 0.2632], ["Si", 0.1065, 0.6478, 0.0844], ["O", 0.6858, 0.3233, 0.3114], ["O", 0.5327, 0.1683, 0.3517], ["Si", 0.8144, 0.1122, 0.5316], ["Mg", 0.707, 0.5277, 0.5897], ["O", 0.8738, 0.9654, 0.2187], ["Mg", 0.9043, 0.5185, 0.4334], ["O", 0.4837, 0.4025, 0.3525], ["Si", 0.4992, 0.7282, 0.8258], ["O", 0.1214, 0.3248, 0.6537], ["O", 0.0379, 0.5789, 0.1759], ["O", 0.5838, 0.4234, 0.5504], ["O", 0.2174, 0.4245, 0.8409], ["O", 0.8965, 0.2056, 0.2189], ["O", 0.6228, 0.6478, 0.3057], ["Si", 0.554, 0.2886, 0.2943], ["O", 0.1461, 0.7761, 0.8156], ["Si", 0.6926, 0.7138, 0.399], ["O", 0.6997, 0.0678, 0.0655], ["O", 0.4886, 0.8378, 0.9162], ["O", 0.5646, 0.7789, 0.7119], ["Si", 0.4601, 0.4415, 0.4883], ["O", 0.51, 0.9712, 0.5991], ["O", 0.8821, 0.4588, 0.2751], ["O", 0.4386, 0.5231, 0.1275], ["O", 0.3338, 0.1646, 0.7372], ["O", 0.1519, 0.9914, 0.8976], ["Mg", 0.9111, 0.8002, 0.4874], ["Si", 0.1195, 0.4332, 0.7433], ["O", 0.0831, 0.494, 0.4598], ["O", 0.0306, 0.867, 0.4157], ["Si", 0.7181, 0.3093, 0.922], ["Mg", 0.2747, 0.7416, 0.689], ["Mg", 0.7887, 0.3389, 0.184], ["Si", 0.782, 0.9379, 0.317], ["Mg", 0.2985, 0.8034, 0.1988], ["Mg", 0.5393, 0.1041, 0.4997], ["Si", 0.9976, 0.444, 0.1983], ["O", 0.7767, 0.6348, 0.4794], ["O", 0.985, 0.4387, 0.7829], ["O", 0.612, 0.7944, 0.4868], ["O", 0.7111, 0.4225, 0.8397], ["Mg", 0.7536, 0.0882, 0.9152], ["O", 0.2847, 0.505, 0.2868], ["O", 0.9609, 0.3931, 0.0708], ["Si", 0.1121, 0.5942, 0.5497], ["Mg", 0.0004, 0.2301, 0.0135], ["O", 0.5015, 0.2682, 0.1679], ["O", 0.7923, 0.8037, 0.3544], ["O", 0.9115, 0.2042, 0.5011], ["O", 0.1839, 0.2304, 0.4304], ["Mg", 0.142, 0.9463, 0.0651], ["Mg", 0.4655, 0.1891, 0.8523], ["O", 0.364, 0.1294, 0.5065], ["Mg", 0.9495, 0.3283, 0.6266], ["Mg", 0.7917, 0.7874, 0.9388], ["O", 0.7038, 0.837, 0.0649], ["O", 0.3651, 0.7291, 0.3305], ["O", 0.0419, 0.0687, 0.3059], ["O", 0.2427, 0.9152, 0.6954], ["Si", 0.7096, 0.563, 0.8534], ["O", 0.5071, 0.9662, 0.108], ["Si", 0.8718, 0.9435, 0.7199], ["O", 0.2335, 0.436, 0.0671], ["Mg", 0.0207, 0.2315, 0.3604], ["Mg", 0.933, 0.4894, 0.9363], ["O", 0.5869, 0.6301, 0.8799], ["Si", 0.3524, 0.6934, 0.4601], ["Si", 0.2708, 0.1189, 0.3993], ["O", 0.3808, 0.6775, 0.7903], ["O", 0.3902, 0.3163, 0.9459], ["Mg", 0.2737, 0.2592, 0.6011], ["O", 0.8074, 0.0074, 0.4361], ["Mg", 0.4593, 0.1099, 0.204], ["Mg", 0.3479, 0.0244, 0.6358], ["O", 0.2415, 0.651, 0.1197], ["Mg", 0.2077, 0.3953, 0.3801], ["O", 0.8407, 0.065, 0.6593], ["Mg", 0.5092, 0.3819, 0.0538], ["O", 0.309, 0.8879, 0.0562], ["O", 0.6304, 0.214, 0.8712], ["O", 0.6825, 0.362, 0.0478], ["O", 0.0154, 0.0697, 0.0768], ["Si", 0.2541, 0.3525, 0.9535], ["O", 0.3121, 0.1075, 0.2701], ["O", 0.1683, 0.2454, 0.9586], ["Si", 0.3028, 0.5197, 0.1539], ["O", 0.3979, 0.7851, 0.5582], ["O", 0.7494, 0.6033, 0.7283], ["O", 0.013, 0.9432, 0.7271], ["O", 0.1575, 0.8897, 0.2282], ["Si", 0.6529, 0.954, 0.1161], ["O", 0.6882, 0.1748, 0.5373], ["O", 0.8385, 0.8395, 0.6351], ["Mg", 0.4813, 0.5748, 0.288], ["O", 0.8345, 0.4211, 0.5467], ["O", 0.4388, 0.5811, 0.472], ["Mg", 0.8797, 0.6876, 0.6888], ["O", 0.9304, 0.7401, 0.8427], ["O", 0.2254, 0.673, 0.5205], ["O", 0.8434, 0.2386, 0.925], ["Si", 0.1364, 0.9169, 0.7828], ["O", 0.4002, 0.0544, 0.9325], ["Si", 0.5287, 0.8344, 0.5908], ["Si", 0.052, 0.7245, 0.8994], ["O", 0.3429, 0.3893, 0.5284], ["O", 0.0667, 0.7783, 0.0348], ["O", 0.8017, 0.6009, 0.9491], ["O", 0.9937, 0.6693, 0.5641]]}, "run_times": ["r²SCAN and HSE06 on the channel's crystal in our DFT code (8 atoms): 46 s on 16 vCPUs (Intel Xeon).", "melt, quench and vibrations of the glass with PET-MAD, 6 runs (120 atoms): 3,242 to 4,259 s each on 4 vCPUs (AMD EPYC).", "r²SCAN relaxation of the glass in our DFT code, 6 runs (120 atoms): 161 to 710 s each on 16 vCPUs (Intel Xeon).", "levels of the glass in our DFT code, once with HSE06 and twice with dielectric-dependent PBE0, 6 runs (120 atoms): 285 to 844 s each on 16 vCPUs (AMD EPYC, Intel Xeon).", "melt and quench of the insulator on the channel with PET-MAD, 10 runs (255 atoms): 648 to 1,406 s each on 16 vCPUs (AMD EPYC, Intel Xeon).", "r²SCAN relaxation of the stack in our DFT code, 10 runs (255 atoms): 219 to 550 s each on 16 vCPUs (AMD EPYC, Intel Xeon)."]}